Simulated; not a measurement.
{"formula": "RhBi2", "space_group": "P-1", "property": "optical response and colour of a metal", "method": {"name": "r²SCAN+rVV10", "program": "dft", "known_error": "In our tests on 21 metals, its reflectance near 633 nm missed the measured one by 4 percentage points in the median, but by 19 to 28 in copper, TiN and AuAl₂, and in an earlier test by 38 in VN."}, "notes": ["The spectrum is that of independent particles, without local fields or spin–orbit coupling. The free electrons' damping isn't calculated, but taken as 0.1 eV. The transitions between bands are smeared by 0.1 eV, and their lifetimes, which would smooth peaks and dips, are left out.", "A reflectance is a flat surface's at normal incidence, and the colour is that of its mirror reflection in daylight. They and ε are means over polarisations. The film is free-standing and has that mean ε, and the sunlight is AM1.5G. The sphere is far smaller than the wavelength, and a value for a range is a mean over photon energy.", "Local fields would change ε most for light polarised perpendicular to its layers.", "The lowest plasmon is taken as the first energy at which ε₁ rises through zero with an ε₂ under 2, or under 5 if that zero is sharp. The strongest peak of energy loss can lie far higher. Over 8 eV ε₁ often grazes zero, so the plasmon can be many eV wide, and another zero could have counted. Its energy hasn't been tested against measurement.", "The remaining notes are on the crystal's structure and ground state.", "A real form can lie above another if it is made at high pressure or temperature. DFT can also misrank two forms, as r²SCAN puts rutile above anatase, and hcp Co above bcc."], "structure": {"cell": {"a": 6.799, "b": 7.055, "c": 7.086, "alpha": 104.74, "beta": 100.06, "gamma": 105.83}, "sites": [["Rh", "2i", 0.0423, 0.0385, 0.2149], ["Rh", "2i", 0.0436, 0.5959, 0.2177], ["Bi", "2i", 0.2186, 0.4349, 0.5116], ["Bi", "2i", 0.2378, 0.951, 0.5329], ["Bi", "2i", 0.2475, 0.8103, 0.9894], ["Bi", "2i", 0.2615, 0.3328, 0.0461]], "relaxed_in": "r²SCAN+rVV10", "starting_structure": "a measured one from the Crystallography Open Database"}, "values": {"unscreened_plasma_energy_of_free_electrons_eV": 2.04, "least_unscreened_plasma_energy_over_polarisations_eV": 1.58, "polarisation_of_plasmon_and_onset": "in the direction in which the crystal conducts best", "lowest_plasmon_eV": 16.38, "interband_onset_eV": null, "reflectance_percent": {"450 nm": 50, "550 nm": 51, "633 nm": 53, "650 nm": 53}, "permittivity_at_633_nm": {"ε1": 3.5, "ε2": 22}, "interband_ε2": {"0.5 eV": 46, "0.75 eV": 41, "1 eV": 36, "1.25 eV": 35, "1.5 eV": 29, "2 eV": 21, "3 eV": 17, "5 eV": 8.8}, "colour_CIELAB": {"L*": 77, "a*": 1, "b*": 1, "C*": 1}, "sunlight_absorbed_by_an_opaque_piece_percent": 45, "daylight_through_a_10_nm_film_percent": 22, "width_of_hyperbolic_range_eV": 0.0, "absorption_of_a_small_sphere_in_water_um2_per_um3": {"400 to 700 nm": 12, "700 to 1350 nm": 4.2}, "mean_interband_ε2_from_800_to_2500_nm": 37}, "ground_state": {"method": "r²SCAN+rVV10", "program": "dft", "energy_above_hull_meV_per_atom": 20, "magnetic_order": "none"}, "notes_on_the_results": {"notes": ["The free electrons' plasma energy is 2.04 eV (2.4 at 17° from a, 2.0 nearly perpendicular to the ab plane and 1.6 at 5° from b). The plasmon is given for light polarised in the direction in which the crystal conducts best. That polarisation's ε₁ first rises through zero at 0.35 eV, but with an ε₂ of 51 that is too damped to count as a plasmon. The lowest zero that is sharp, or has little loss, is the plasmon at 16.38 eV.", "For light polarised in the direction in which the crystal conducts best, the ε₂ of the transitions between bands is already over 1 at 0.3 eV, the lowest energy that is looked at, so no onset is given. A clear window, in which it stays under 1 just above the plasmon, is looked for only where the plasmon lies under 5 eV.", "At 633 nm, by axis, ε is −0.18 + 22i at 17° from c, 1.9 + 26i at 16° from b and 8.7 + 17i at 41° from a. Depending on the polarisation, the reflectance runs from 46 to 57%, a contrast of 11 points.", "The absorption of a small sphere of it in water has no strong, clear peak between 0.5 and 5 eV, but rises to 60 μm² per μm³ by 5 eV. The sphere's plasmon needs ε₁ near −3.5 and a small ε₂.", "From 2.82 eV to 4.10 eV, ε₁ is negative for one polarisation and positive for another, and that is the widest of several such stretches. But to count as hyperbolic it has to be larger in size than ε₂ in both, and no such range is 0.05 eV wide. Within that stretch it comes nearest at 3.70 eV, where ε is −3.7 + 16i at 8° from b and 3.3 + 15i at 32° from a.", "The remaining notes are on the crystal's structure and ground state.", "The crystal lies 20 meV per atom above another structure of this formula, a measured one (COD 1540264) in space group P2_1/c."]}, "run_times": {"this_property": ["r²SCAN+rVV10 single point with independent-particle optics (12 atoms, 210 k-points, 105 empty bands): 51 min on 16 vCPUs (AMD EPYC)."]}}